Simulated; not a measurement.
{"formula": "FrNiFeF6", "space_group": "Imma", "property": "effective masses", "method": {"name": "r²SCAN+U without spin–orbit coupling or phonons, as the bare bands' conductivity masses, averaged over each edge's carriers at 300 K", "program": "The DFT code and BoltzTraP2 26.3.1"}, "notes": ["A carrier's mass is the harmonic mean over directions.", "The distance to the next band is the least at one k-point, among the states within 0.1 eV of the edge.", "A density-of-states mass is that of one band with both spins which would hold as many carriers.", "Spin–orbit coupling on its heavy atoms can change the masses markedly.", "The moments are held in their order, which a real crystal may have lost at 300 K. Another order, even of nearly the same energy, can halve or double a heavy mass.", "Values are capped at 50 mₑ. A heavier mass is only rough, and the interpolation's noise can make it far too light.", "These masses can depend strongly on the U, and with the same U two codes differed by a quarter in one of our tests. Real carriers in such a crystal may hop as small polarons, which are left out.", "Coordinates of k are in the reciprocal axes of the conventional cell.", "The remaining notes are on the crystal's structure and ground state.", "Nearly all the compounds of Fr from which the hull is built are copies of like elements' compounds, so a missing competing phase is likelier than usual.", "A non-collinear magnetic order, of which none was calculated, may be lower.", "In our tests on five chlorides and bromides, the gap in r²SCAN with a U was up to 1.5 eV too narrow. We have tested no fluoride, whose gap may be several eV too narrow.", "r²SCAN+U can choose the wrong magnetic order, or give one to a crystal that really has none."], "caution": "Some of these results are doubtful; see the notes after them.", "values": {"electron_mass_mₑ": 11, "electron_masses_by_direction_mₑ": {"along b": 4.0, "along c": "over 50", "along a": "over 50"}, "electron_density_of_states_mass_mₑ": 9.6, "effective_density_of_conduction_states_at_300_K_per_cm3": 7.5e+20, "conduction_bottom_at": "zone-boundary point k = (0, 0, 1)", "distance_to_the_next_conduction_band_of_its_spin_eV": 0.01, "distance_to_the_conduction_bottom_of_the_other_spin_eV": 2.46, "hole_mass_mₑ": 3.0, "hole_masses_by_direction_mₑ": {"along a": 1.1, "along b": 17, "along c": 37}, "hole_density_of_states_mass_mₑ": 3.3, "effective_density_of_valence_states_at_300_K_per_cm3": 1.5e+20, "valence_top_at": "zone-boundary point k = (0, 0, 1)", "distance_to_the_next_valence_band_of_its_spin_eV": 0.24, "distance_to_the_valence_top_of_the_other_spin_eV": 0.08}, "structure": {"cell": {"a": 7.321, "b": 7.411, "c": 10.414}, "sites": [["Fr", "4e", 0, 0.25, 0.618], ["Ni", "4c", 0.25, 0.25, 0.25], ["Fe", "4a", 0, 0, 0], ["F", "4e", 0, 0.25, 0.3208], ["F", "4e", 0, 0.25, 0.9343], ["F", "16j", 0.1878, 0.0552, 0.1224]], "relaxed_in": "r²SCAN+U (U = 2.4 eV on Ni and 2.5 eV on Fe)", "starting_structure": "a guess, made by putting other elements into another crystal's structure, with its cell estimated from like compounds, by learned potentials and a fit to DFT's volumes"}, "ground_state": {"method": "r²SCAN+U", "program": "dft", "energy_above_hull_meV_per_atom": 0, "magnetic_order": "ferrimagnetic"}, "notes_on_the_results": {"notes": ["Electrons, whose edge lies at the zone-boundary point k = (0, 0, 1): 3.99 mₑ along b, 54 along c and 110 along a, with a harmonic mean of 10.8. Their density-of-states mass, that of one band with both spins which would hold as many carriers as all their valleys do, is 9.64 mₑ. At the edge's own wavevector, the next band of its spin lies 0.03 eV higher. Among the states within 0.1 eV of the edge, that vertical distance falls to about 0.01 eV. The other spin's edge lies about 2.46 eV higher.", "HSE06 puts the valence top at Γ, so the holes' masses may differ from these."], "on_the_method": {"known_error": "We have no test on magnets or on bands as narrow as its electrons' and holes', whose masses depend strongly on the functional and the U, and whose real carriers often hop as small polarons."}}, "run_times": {"this_property": ["r²SCAN+U single point with band energies, 5 runs (18 atoms, 144 k-points, spin-polarised): from 50 s (bands at 38 k-points) to 2.7 min (bands at 320 k-points) on 16 vCPUs (Intel Xeon), summing to 9.2 min.", "BoltzTraP2, band interpolation and Boltzmann transport (18 atoms, 11 bands, 493 irreducible k-points): 8 s on 4 vCPUs (AMD EPYC).", "Together these used 2.5 vCPU-hours."]}}